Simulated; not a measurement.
{"formula": "Ti4GeN3", "space_group": "P6_3/mmc", "property": "plasma frequency and Fermi velocity", "method": {"name": "r²SCAN", "program": "The DFT code and BoltzTraP2 26.3.1", "known_error": "In our tests on 28 metals, its plasma frequencies missed the measured ones by 13% in the median and were mostly too high, most of all in the magnets Fe and FeSn, at 1.7 and 2.6 times the measured."}, "notes": ["BoltzTraP2 interpolated the bands from 704 irreducible k-points. The sums over the Fermi surface are at 300 K, without spin–orbit coupling. The plasma frequency is Drude's, unscreened. All electrons are taken to have one mean free path λ, which isn't calculated. Correlations that make electrons heavier are left out."], "structure": {"cell": {"a": 3.008, "c": 22.652}, "sites": [["Ti", "4e", 0, 0, 0.1582], ["Ti", "4f", "1/3", "2/3", 0.055], ["Ge", "2c", "1/3", "2/3", 0.25], ["N", "2a", 0, 0, 0], ["N", "4f", "1/3", "2/3", 0.6078]], "relaxed_in": "r²SCAN", "starting_structure": "a calculated one, made by putting other elements into a structure from the Materials Project or the Crystallography Open Database and relaxing it with the learned potential PET-OMat"}, "values": {"plasma_frequency_eV": 4.33, "rms_fermi_velocity_1e5_m_per_s": 4.26, "resistivity_times_mean_free_path_1e-16_ohm_m2": 12.0, "lowest_plasma_frequency_eV": 4.17, "highest_plasma_frequency_eV": 4.41, "resistivity_times_mean_free_path_along_best_axis_1e-16_ohm_m2": 11.2, "resistivity_times_mean_free_path_along_worst_axis_1e-16_ohm_m2": 14.0}, "ground_state": {"method": "r²SCAN", "program": "dft", "energy_above_hull_meV_per_atom": 10, "magnetic_order": "none"}, "notes_on_the_results": {"notes": ["The plasma frequency is 4.41 eV in the ab plane and 4.17 along c, with a root mean square of 4.33.", "The resistivity times λ is 11.2 × 10⁻¹⁶ Ω m² in the ab plane and 14.0 along c, with a harmonic mean of 12.0."]}, "run_times": {"this_property": ["r²SCAN single point with band energies, 7 runs (16 atoms, 338 k-points): from 8 s (bands at 54 k-points) to 28 s (bands at 704 k-points) on 16 vCPUs (AMD EPYC), summing to 2.0 min.", "BoltzTraP2, band interpolation and Boltzmann transport, 4 runs (16 atoms, 11 bands): from 3 s (54 irreducible k-points) to 8 s (704 irreducible k-points) on 4 vCPUs (AMD EPYC), summing to 23 s.", "Together these used 33 vCPU-minutes."]}}